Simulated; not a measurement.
{"formula": "Y8NTe4S3", "space_group": "R-3m", "property": "orbital make-up of the electronic states", "method": {"name": "r²SCAN, with Löwdin's projections of the states", "program": "our DFT code", "known_error": "In our tests on 61 crystals, our DFT code and VASP agreed within 0.05 eV on a centre and 1 point on a share nine times in ten, but another choice of orbitals often changes a share by 10 to 60% of itself, and typically moves a centre by 0.1 eV, or by 0.3 for an early metal's d and 0.7 for a metal's p."}, "notes": ["Our DFT code projects the states on free atoms' orbitals, made orthogonal by Löwdin's method, and our own script averages over energy, so counts and shares are approximate.", "A shell's centre is the mean energy of the middle 80% of its filled states, over all its element's atoms, and its marks are the means around their 10% and 90% points. Its count includes its share of the bonds, so a formally empty shell has one too.", "What a shell has below the lowest energy that is counted, as in the 2s bands of N, O and F, is left out, so its count can be short.", "Energies are from the Fermi level, and states are counted down to −12 eV, or −17 for Te 5s. A shell may have gaps between its marks, so its centre is a mean and needn't be a level. Weight in a distant band can pull a mark far out, and the centre too.", "Densities of states are of both spins, and are converged to about 5%, except beside narrow peaks and in dips. Those at the Fermi level are averaged over about 0.1 eV, so beside a steep edge they take in its tail.", "The rest of the states lies in shells that aren't named, such as most elements' outer s, or in no orbital, as between the atoms. Most metals' empty p shells aren't projected on, so their neighbours' counts and shares take in part of that weight.", "The d shell of Y is wide enough to take in part of the neighbours' states, so its weight in the filled states and at the Fermi level can be too high.", "These states are calculated without spin–orbit coupling, which would split Te 5p."], "values": {"filled_shells": {"Y 4d": {"electrons_per_atom": 1.9, "centre_eV": -3.09, "lower_mark_eV": -6.0, "upper_mark_eV": -0.4}, "N 2p": {"electrons_per_atom": 4.1, "centre_eV": -4.0, "lower_mark_eV": -4.5, "upper_mark_eV": -3.5}, "Te 5s": {"electrons_per_atom": 1.6, "centre_eV": -12.36, "lower_mark_eV": -12.9, "upper_mark_eV": -11.4}, "Te 5p": {"electrons_per_atom": 4.6, "centre_eV": -3.92, "lower_mark_eV": -5.5, "upper_mark_eV": -2.4}, "S 3p": {"electrons_per_atom": 4.6, "centre_eV": -5.58, "lower_mark_eV": -6.4, "upper_mark_eV": -4.4}}, "states_at_the_fermi_level_per_eV_per_atom": 0.26, "mean_states_per_eV_per_atom_in_ranges_from_the_fermi_level": {"−1.5 to 0 eV": 0.28, "−0.3 to 0 eV": 0.32, "0 to 0.3 eV": 0.19, "0 to 1.5 eV": 0.56}, "shares_at_the_fermi_level_percent": {"Y 4d": 83, "Te 5p": 6, "S 3p": 2, "N 2p": 1, "Te 5s": 1, "the rest": 7}, "states_at_the_fermi_level_per_eV_per_atom_of_its_element": {"Y 4d": 0.43, "N 2p": 0.058, "Te 5s": 0.006, "Te 5p": 0.06, "S 3p": 0.034}}, "structure": {"cell": {"a": 8.024, "c": 20.781}, "sites": [["Y", "6c", 0, 0, 0.2653], ["Y", "18h", 0.1535, 0.8465, 0.0646], ["N", "3a", 0, 0, 0], ["Te", "3b", 0, 0, 0.5], ["Te", "9d", 0.5, 0, 0.5], ["S", "9e", 0.5, 0, 0]], "relaxed_in": "r²SCAN", "starting_structure": "a calculated one from the Alexandria database"}, "ground_state": {"method": "r²SCAN", "program": "our DFT code", "energy_above_hull_meV_per_atom": 75, "magnetic_order": "none"}, "notes_on_the_results": {"notes": ["Within 1.5 eV of the Fermi level the density of states, per eV and atom and averaged over about 0.1 eV, is highest (0.85) at +1.45 eV. Within 1.5 eV of the Fermi level it is lowest (0.093) at the lower end of that range."]}, "run_times": {"this_property": ["Our DFT code, r²SCAN single point with density of states (16 atoms, 6×6×6 k-mesh, 10×10×10 k-mesh for the density of states): 51 s on 16 vCPUs (Intel Xeon)."]}}